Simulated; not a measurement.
{"subject": "A step of wet etching: the Si–Si bond of SiH–Si across the dimer of a nine-atom cage cut from Si(100) and capped with H, attacked in water by H₂O₂, as an oxidant, with 3 further water molecules", "context": "The cluster is a free molecule that stands for one site of silicon, with no lattice to hold it. The etchant is met in peroxide baths. Clusters and etchants are crossed systematically, so this needn't be a workable etch, and one step's rate isn't a film's etch rate.", "cluster_smiles": "[SiH2]1[SiH]2[SiH2][SiH:1]3[SiH2][SiH]1[SiH2][SiH:2]3[SiH2]2", "etchant_smiles": "[OH:3][OH:4]", "numbered_atoms": "1 is the centre, 2 leaves it, and 3 or an atom like it attacks, and parts from 4. Protons on N, O, S and halogens are free to move, so the names are of the starting forms.", "total_charge": 0, "method": {"search": "A learned potential (OrbMol-v2), with a correction for the solvent that we fitted to DFT, searched at random for the complexes, intermediates and saddles, with protons passing directly or by way of the other molecules. It kept only paths on which the named etchant breaks the named bond, though a water may bind the centre too, and which leave the cluster's other bonds whole. So an attack by another of the molecules, on another bond or on a capping group may be faster. Most of that search ran on a quicker network that we taught to copy the potential, which then refined the lowest. A further search sought only a 1,2-shift, in which the oxidant's O binds one end of the bond, and the other end moves on to it as the oxidant splits. All structures are closed shells, so no path by way of radicals, or of the solid's own electrons and holes, was searched.", "structures_and_vibrations": "B3LYP-D4 in PySCF, in a C-PCM continuum of water with SMD's radii (but at least 2 Å for metals), then converged the lowest candidates, followed each saddle downhill to both its ends by relaxations in short steps, and gave the vibrations, by differences of its forces. Its basis is def2-SVP on H to F, and def2-TZVP on heavier atoms without the main groups' f functions, with diffuse functions on N, chalcogens and halogens. Every structure, vibration and energy here is from DFT or beyond. ", "energies": "Final energies are single points by PySCF, in the def2-TZVPD basis with density fitting, in SMD's continuum of water at 25 °C, with SMD18's radii for Br and I and at least 2 Å for each metal. Elements past Kr have def2's scalar-relativistic core potentials, and there is no other relativity, no spin–orbit coupling and no counterpoise correction. The second continuum is C-PCM, with 1.2 times the van der Waals radii (1.32 Å for H, and at least 2.4 Å for metals) and no surface tensions. The values in a vacuum are on the same structures. There most ions with two or more negative charges don't bind their last electrons, which only the basis holds in. CCSD(T) is a composite estimate of its basis limit in a vacuum, with ωB97M-V's solvation energy added: Hartree–Fock in quadruple zeta, MP2's correlation extrapolated from triple and quadruple zeta (both by PySCF), and Psi4's DLPNO-CCSD(T) less its local MP2 in triple zeta, with its normal cut-offs, but for a tight one on pairs and looser ones on triples. The bases are jun-cc-pV(n+d)Z for H, B to F and Al to Cl, cc-pwCVnZ for the d block, and aug-cc-pwCVnZ less its highest diffuse shell for the heavier p block, with core potentials from Cu on. The d block's outer cores and the heavier p block's d shells are correlated, and other cores are frozen. On 14 small reactions of ours, the local approximation was 0.014 eV (0.6% of their mean size) from canonical CCSD(T) on average, and at most 0.04 eV (3%), and bound every complex a little too weakly.", "charges_and_bond_orders": "Charges, Wiberg's bond orders (both in intrinsic atomic orbitals) and frontier levels are ωB97M-V's in SMD. Atoms are numbered by their lines in that point's own structure, and angles are in degrees.", "free_energies": "A free energy adds to each method's energy the zero-point and thermal terms of a rigid rotor and harmonic oscillator, with Grimme's free-rotor entropy for soft modes, at 1 mol/L. Each state is the lowest arrangement that was found for it, with no symmetry number or entropy of conformers, so values are for one bond. Changes of conformer and of hydrogen bonds, the moves of protons away from an intermediate's centre or within the reactants' and products' complexes, and a metal's uptake of water are all taken to be fast.", "barriers_and_rates": "The barrier is the largest rise in free energy along the path, from the separate reactants, their complex, or any intermediate that is reached before that rise's top. B3LYP-D4, with estimated thermal terms, judges which minima off the path are so reached. But where such a minimum seemed deep enough to raise the barrier, and its way in lay within about 30 kJ/mol of that top, ωB97M-V at 25 °C settles it for all methods. Every method's barrier is along the path that is lowest by ωB97M-V, which needn't be its own lowest. Rates are Eyring's, with no tunnelling or recrossing. The continuum is that of pure water at 25 °C at every temperature, which is a rough stand-in for a hot or concentrated bath, and its own entropy is counted in the energy. Bringing molecules together costs a gas's entropy here, so a barrier from the separate reactants probably grows too fast with temperature, by roughly 15 kJ/mol in 100 K, and these rates give no reliable activation energy."}, "known_errors": "These calculations missed their check against measurements, in every method. On 31 measured rates of molecules in water, ωB97M-V's barriers are 13 kJ/mol (17%) off on average, which is over a hundredfold in rate. It orders 49 of 53 clearly different pairs of molecules' rates rightly, but its differences are about as far off as the measured ones are large. Against 19 etch rates of Si, Ge and their compounds, each taken as one site's barrier, it's 27 kJ/mol (30%) off, and orders only 16 of 21 clear pairs rightly, so it doesn't predict selectivities. Its 22 activation energies are 30 kJ/mol (51%) too low on average. No molecule tested an oxidation, fluoride's attack on Si, or any bond of Si or Ge but Si–O, and nothing tested HfO₂, ZrO₂, a low-k film or any III–V compound but AlN. For Si–Si and Si–H bonds, ωB97M-V's barriers are 4 kJ/mol (5%) off on average against five etch rates of silicon, in baths with no oxidant. In our oxidations by peroxides, ωB97M-V is on average 14 kJ/mol (about 12% of the barrier) above CCSD(T) at 100 highest saddles whose O–O is over 1.7 Å, by up to 49, but on average level with it at 292 shorter ones. So a barrier with a long O–O is probably too high, and its choice between two mechanisms with unlike O–O lengths is unreliable. The products' complex is the lowest oxidised form that was found, which may lie further steps beyond the last saddle. In our own tests, three new searches in place of the one, with an earlier and less thorough way of following them up, moved 102 barriers by 4 kJ/mol (6%) on average, 13 of them by over 10, and by at most 26. Converging and vibrating the structures again in a triple-zeta basis on every atom moved 21 smaller cases' barriers by 1.2 kJ/mol (1.4%) on average, and by at most 4. The forces leave out the grid's response. Adding it, on a finer grid, moved 34 structures' free energies by 0.3 kJ/mol on average (0.4% of a typical barrier), and by at most 3.", "separate_reactants": {"about": "The zero of every level is the cluster alone at 1 mol/L, and the etchant together with its waters at 1 mol/L, each in the continuum.", "cluster": {"centre": "Si4", "centre's_charge": 0.05, "centre's_neighbours": [{"atoms": "Si4–Si8", "group": "SiH(Si)(Si), which leaves", "length_ang": 2.376, "bond_order": 0.98, "charge": 0.04}, {"atoms": "Si4–Si3", "group": "SiH₂(Si)", "length_ang": 2.353, "bond_order": 0.99, "charge": 0.24, "angle_from_the_leaving_atom": 105}, {"atoms": "Si4–Si5", "group": "SiH₂(Si)", "length_ang": 2.353, "bond_order": 0.99, "charge": 0.24, "angle_from_the_leaving_atom": 105}, {"atoms": "Si4–H15", "group": "H", "length_ang": 1.489, "bond_order": 0.96, "charge": -0.08, "angle_from_the_leaving_atom": 114}], "highest_filled_eV": -8.945, "lowest_empty_eV": 0.28}, "etchant_with_its_waters": {"molecules": "H₂O₂ + 3 H₂O", "highest_filled_eV": -10.452}}, "mechanism": "oxidation in several steps", "lowest_path_found": [{"point": "the reactants' complex", "molecules": "Si₉H₁₄ + H₂O₂ + 3 H₂O", "free_energy_at_25_C_kJ_per_mol": {"ωB97M-V": 24.4, "PBE0-D3(BJ)": 26.5, "r²SCAN-D4": 25.9, "LC-ωPBE-D3(BJ)": 25.5, "ωB97M-V in C-PCM": 28.9}, "energy_without_thermal_terms_by_ωB97M-V_kJ_per_mol": -24.4, "centre": "Si4", "centre's_charge": 0.05, "centre's_neighbours": [{"atoms": "Si4–Si8", "group": "SiH(Si)(Si), which leaves", "length_ang": 2.371, "bond_order": 0.98, "charge": 0.05}, {"atoms": "Si4–Si3", "group": "SiH₂(Si)", "length_ang": 2.352, "bond_order": 0.99, "charge": 0.24, "angle_from_the_leaving_atom": 106}, {"atoms": "Si4–Si5", "group": "SiH₂(Si)", "length_ang": 2.354, "bond_order": 0.99, "charge": 0.24, "angle_from_the_leaving_atom": 105}, {"atoms": "Si4–H20", "group": "H", "length_ang": 1.488, "bond_order": 0.96, "charge": -0.08, "angle_from_the_leaving_atom": 114}], "imaginary_modes_counted_as_real_per_cm": ["14i"]}, {"point": "saddle 1", "what": "Between the two ends of its descents, Si8–O10 forms, H31 moves from O13 to O12 and H33 moves from O10 to O13.", "unstable_mode_per_cm": "378i", "that_mode_mostly_changes": ["O13–H31", "O12–H31"], "free_energy_at_25_C_kJ_per_mol": {"ωB97M-V": 108.1, "PBE0-D3(BJ)": 101.8, "r²SCAN-D4": 89.7, "LC-ωPBE-D3(BJ)": 112.5, "ωB97M-V in C-PCM": 114.4}, "energy_without_thermal_terms_by_ωB97M-V_kJ_per_mol": 58.9, "note": "By ωB97M-V, with the thermal terms, it lies under a neighbouring minimum, and so is no barrier from that side.", "centre": "Si4", "centre's_charge": 0.03, "centre's_neighbours": [{"atoms": "Si4–Si8", "group": "SiH(O)(Si)(Si), which leaves", "length_ang": 2.379, "bond_order": 0.94, "charge": 0.28}, {"atoms": "Si4–Si3", "group": "SiH₂(Si)", "length_ang": 2.356, "bond_order": 0.99, "charge": 0.24, "angle_from_the_leaving_atom": 105}, {"atoms": "Si4–Si5", "group": "SiH₂(Si)", "length_ang": 2.351, "bond_order": 0.99, "charge": 0.22, "angle_from_the_leaving_atom": 110}, {"atoms": "Si4–H20", "group": "H", "length_ang": 1.491, "bond_order": 0.95, "charge": -0.09, "angle_from_the_leaving_atom": 114}], "other_changing_bonds": [{"atoms": "Si8–O10", "length_ang": 2.073, "bond_order": 0.26}, {"atoms": "O10–H33", "length_ang": 1.547, "bond_order": 0.18}, {"atoms": "O12–H31", "length_ang": 1.149, "bond_order": 0.48}, {"atoms": "O13–H31", "length_ang": 1.281, "bond_order": 0.36}, {"atoms": "O13–H33", "length_ang": 1.027, "bond_order": 0.66}]}, {"point": "intermediate 1", "what": "an intermediate with the bond whole", "molecules": "Si₉H₁₅O₂⁻ + H₃O⁺ + 2 H₂O", "free_energy_at_25_C_kJ_per_mol": {"ωB97M-V": 110.3, "PBE0-D3(BJ)": 104.7, "r²SCAN-D4": 93.2, "LC-ωPBE-D3(BJ)": 115.5, "ωB97M-V in C-PCM": 117.2}, "energy_without_thermal_terms_by_ωB97M-V_kJ_per_mol": 57.2, "centre": "Si4", "centre's_charge": 0.03, "centre's_neighbours": [{"atoms": "Si4–Si8", "group": "SiH(O)(Si)(Si), which leaves", "length_ang": 2.379, "bond_order": 0.94, "charge": 0.29}, {"atoms": "Si4–Si3", "group": "SiH₂(Si)", "length_ang": 2.356, "bond_order": 0.99, "charge": 0.24, "angle_from_the_leaving_atom": 105}, {"atoms": "Si4–Si5", "group": "SiH₂(Si)", "length_ang": 2.35, "bond_order": 0.99, "charge": 0.22, "angle_from_the_leaving_atom": 111}, {"atoms": "Si4–H20", "group": "H", "length_ang": 1.491, "bond_order": 0.95, "charge": -0.09, "angle_from_the_leaving_atom": 114}]}, {"point": "saddle 2", "what": "Between the two ends of its descents, Si4–O11 forms, Si4–Si8 breaks and O10–O11 breaks.", "unstable_mode_per_cm": "315i", "that_mode_mostly_changes": ["O10–O11", "Si4–O11", "Si8–O11"], "free_energy_at_25_C_kJ_per_mol": {"ωB97M-V": 120.2, "PBE0-D3(BJ)": 113.5, "r²SCAN-D4": 90.4, "LC-ωPBE-D3(BJ)": 138.6, "ωB97M-V in C-PCM": 127.4}, "energy_without_thermal_terms_by_ωB97M-V_kJ_per_mol": 72.6, "centre": "Si4", "centre's_charge": 0.02, "centre's_neighbours": [{"atoms": "Si4–Si8", "group": "SiH(O)(Si)(Si), which leaves", "length_ang": 2.461, "bond_order": 0.8, "charge": 0.36}, {"atoms": "Si4–Si3", "group": "SiH₂(Si)", "length_ang": 2.351, "bond_order": 0.99, "charge": 0.24, "angle_from_the_leaving_atom": 102}, {"atoms": "Si4–Si5", "group": "SiH₂(Si)", "length_ang": 2.354, "bond_order": 0.97, "charge": 0.22, "angle_from_the_leaving_atom": 110}, {"atoms": "Si4–O11", "group": "O(O)(Si)", "length_ang": 2.606, "bond_order": 0.12, "charge": -0.53, "hydrogen_bonds_accepted": 1, "angle_from_the_leaving_atom": 44}, {"atoms": "Si4–H20", "group": "H", "length_ang": 1.49, "bond_order": 0.95, "charge": -0.09, "angle_from_the_leaving_atom": 119}], "other_changing_bonds": [{"atoms": "Si8–O11", "length_ang": 1.89, "bond_order": 0.38}, {"atoms": "O10–O11", "length_ang": 1.559, "bond_order": 0.85}], "other_imaginary_modes_counted_as_real_per_cm": ["5i"]}, {"point": "the products' complex", "molecules": "Si₉H₁₄O + 4 H₂O", "free_energy_at_25_C_kJ_per_mol": {"ωB97M-V": -447.2, "PBE0-D3(BJ)": -426.6, "r²SCAN-D4": -439.1, "LC-ωPBE-D3(BJ)": -441.6, "ωB97M-V in C-PCM": -443.8}, "energy_without_thermal_terms_by_ωB97M-V_kJ_per_mol": -506.7, "centre": "Si4", "centre's_charge": 0.67, "centre's_neighbours": [{"atoms": "Si4–Si8", "group": "SiH(O)(Si)(Si), which leaves", "length_ang": 3.134, "bond_order": 0, "charge": 0.67}, {"atoms": "Si4–Si3", "group": "SiH₂(Si)", "length_ang": 2.354, "bond_order": 0.96, "charge": 0.18}, {"atoms": "Si4–Si5", "group": "SiH₂(Si)", "length_ang": 2.354, "bond_order": 0.96, "charge": 0.2}, {"atoms": "Si4–O11", "group": "O(Si)", "length_ang": 1.676, "bond_order": 0.7, "charge": -0.98, "hydrogen_bonds_accepted": 1}, {"atoms": "Si4–H20", "group": "H", "length_ang": 1.485, "bond_order": 0.93, "charge": -0.12}]}], "barrier": {"at_25_C_kJ_per_mol": {"ωB97M-V": 120.2, "PBE0-D3(BJ)": 113.5, "r²SCAN-D4": 93.2, "LC-ωPBE-D3(BJ)": 138.6, "ωB97M-V in C-PCM": 127.4}, "range_over_the_methods_kJ_per_mol": 45.4, "that_range_as_percent_of_ωB97M-V's_barrier": 38, "by_ωB97M-V_it_runs": "from the separate reactants to saddle 2", "its_parts_by_ωB97M-V_kJ_per_mol": {"energy_in_a_vacuum": 52.3, "the_continuum": 20.3, "zero_point_energy": -3.8, "thermal_enthalpy": 1.1, "minus_T_times_entropy": 50.3}, "the_same_rise_by_the_structures'_B3LYP-D4_kJ_per_mol": 125.5}, "rates": [{"celsius": 25, "barrier_by_ωB97M-V_kJ_per_mol": 120.2, "log10_of_the_rate_per_second_with_1_mol_per_L_of_etchant": {"ωB97M-V": -8.3, "PBE0-D3(BJ)": -7.1, "r²SCAN-D4": -3.5, "LC-ωPBE-D3(BJ)": -11.5, "ωB97M-V in C-PCM": -9.5}, "log10_of_the_dilute_rate_constant_from_the_separate_reactants_by_ωB97M-V_L_per_mol_s": -8.3}, {"celsius": 80, "barrier_by_ωB97M-V_kJ_per_mol": 130.2, "log10_of_the_rate_per_second_with_1_mol_per_L_of_etchant": {"ωB97M-V": -6.4, "PBE0-D3(BJ)": -5.4, "r²SCAN-D4": -2.5, "LC-ωPBE-D3(BJ)": -9.1, "ωB97M-V in C-PCM": -7.5}}], "another_path": {"mechanism": "oxidation in one step", "points": ["the reactants' complex", {"point": "saddle 3", "what": "Between the two ends of its descents, Si4–O11 forms, Si8–O11 forms, Si4–Si8 breaks, O10–O11 breaks, H30 moves from O13 to O14, H32 moves from O12 to O10, H33 moves from O11 to O13 and H35 moves from O14 to O12.", "unstable_mode_per_cm": "453i", "that_mode_mostly_changes": ["O10–O11", "Si4–O11"], "free_energy_at_25_C_kJ_per_mol": {"ωB97M-V": 133.8, "PBE0-D3(BJ)": 119.5, "r²SCAN-D4": 88.9, "LC-ωPBE-D3(BJ)": 154.3, "ωB97M-V in C-PCM": 140.7}, "energy_without_thermal_terms_by_ωB97M-V_kJ_per_mol": 83.6, "centre": "Si4", "centre's_charge": 0.03, "centre's_neighbours": [{"atoms": "Si4–Si8", "group": "SiH(O)(Si)(Si), which leaves", "length_ang": 2.495, "bond_order": 0.72, "charge": 0.39}, {"atoms": "Si4–Si3", "group": "SiH₂(Si)", "length_ang": 2.357, "bond_order": 0.96, "charge": 0.21, "angle_from_the_leaving_atom": 109}, {"atoms": "Si4–Si5", "group": "SiH₂(Si)", "length_ang": 2.35, "bond_order": 0.99, "charge": 0.23, "angle_from_the_leaving_atom": 102}, {"atoms": "Si4–O11", "group": "O(O)(Si)", "length_ang": 2.504, "bond_order": 0.16, "charge": -0.56, "hydrogen_bonds_accepted": 1, "angle_from_the_leaving_atom": 43}, {"atoms": "Si4–H20", "group": "H", "length_ang": 1.49, "bond_order": 0.95, "charge": -0.1, "angle_from_the_leaving_atom": 121}], "other_changing_bonds": [{"atoms": "Si8–O11", "length_ang": 1.845, "bond_order": 0.43}, {"atoms": "O10–O11", "length_ang": 1.608, "bond_order": 0.81}, {"atoms": "O10–H32", "length_ang": 1.47, "bond_order": 0.22}, {"atoms": "O12–H32", "length_ang": 1.049, "bond_order": 0.61}, {"atoms": "O12–H35", "length_ang": 1.072, "bond_order": 0.57}, {"atoms": "O14–H35", "length_ang": 1.411, "bond_order": 0.26}]}, "the products' complex"], "barrier_at_25_C_kJ_per_mol": {"ωB97M-V": 133.8, "PBE0-D3(BJ)": 119.5, "r²SCAN-D4": 88.9, "LC-ωPBE-D3(BJ)": 154.3, "ωB97M-V in C-PCM": 140.7}}, "net_reaction": {"about": "That bond's reaction with the neutral reagent, between separate molecules in the continuum with no explicit water, each at 1 mol/L but for water, which is pure. The path's own products may differ from these, as by taking up water. Against eight measured equilibria, ωB97M-V's net reactions are 28 kJ/mol (109%) too favourable for the four in which HF replaces a borate's OH, and 6 (47%) off on average for the rest.", "smiles": "OO + [SiH2]1[SiH]2[SiH2][SiH]3[SiH2][SiH]1[SiH2][SiH]3[SiH2]2 >> O + O1[SiH]2[SiH2][SiH]3[SiH2][SiH]1[SiH2][SiH]([SiH2]2)[SiH2]3", "free_energy_at_25_C_kJ_per_mol": {"ωB97M-V": -470.1, "PBE0-D3(BJ)": -445.7, "r²SCAN-D4": -460.6, "LC-ωPBE-D3(BJ)": -462.5, "CCSD(T)": -475.1, "ωB97M-V in C-PCM": -471.9}, "energy_without_thermal_terms_by_ωB97M-V_kJ_per_mol": -486.1}, "other_saddles_or_held_points": {"about": "These are the structures' own B3LYP-D4 energies, with no thermal terms, above the reactants' complex. None is on the paths above.", "list": [{"between": ["the reactants' complex", "an adduct"], "is_a_saddle": true, "energy_kJ_per_mol": 79.9, "changing_bonds_ang": ["Si–O 2.07", "O–H 1.55", "O–H 1.03", "O–H 1.31", "O–H 1.13"]}, {"between": ["the reactants' complex", "the products' complex"], "is_a_saddle": true, "energy_kJ_per_mol": 91.8, "changing_bonds_ang": ["Si–Si 2.53", "Si–O 2.19", "Si–O 2.26", "O–O 1.75", "O–H 1.03", "O–H 1.55"]}, {"between": ["the products' complex", "an adduct"], "is_a_saddle": true, "energy_kJ_per_mol": 97.6, "changing_bonds_ang": ["Si–Si 2.50", "Si–O 1.82", "Si–O 2.52", "O–O 1.61", "O–H 1.46", "O–H 1.05"]}]}, "starts_in_the_search": 14557, "series": ["A bond across the dimer of a nine-atom cage cut from Si(100) and capped with H, in which what changes is the centre's groups", "Si–Si bonds of a centre with H in cages cut from silicon, in which what changes is the site", "SiH–Si across the dimer of a nine-atom cage cut from Si(100) and capped with H with each etchant"], "structures_ang": {"the separate cluster": ["Si 0.179 0.973 -2.211", "Si -1.474 -0.580 -1.582", "Si -2.588 0.202 0.332", "Si -0.836 0.200 1.903", "Si 0.384 2.157 1.434", "Si 1.636 1.467 -0.430", "Si 2.528 -0.532 0.420", "Si 0.584 -1.581 1.232", "Si -0.446 -2.489 -0.679", "H 0.963 0.425 -3.353", "H -0.476 2.228 -2.677", "H -2.379 -0.870 -2.729", "H -3.673 -0.747 0.709", "H -3.185 1.555 0.165", "H -1.294 0.101 3.315", "H 1.299 2.521 2.551", "H -0.507 3.316 1.160", "H 2.668 2.452 -0.860", "H 3.221 -1.360 -0.605", "H 3.495 -0.233 1.513", "H 0.843 -2.577 2.307", "H 0.540 -3.127 -1.593", "H -1.480 -3.500 -0.323"], "the reactants' complex": ["Si 3.799 1.012 1.495", "Si 2.850 -1.037 0.828", "Si 2.348 -0.889 -1.461", "Si 0.663 0.753 -1.435", "Si 1.858 2.778 -1.318", "Si 2.409 2.837 0.965", "Si 0.272 2.472 1.870", "Si -0.401 0.557 0.676", "Si 0.706 -1.206 1.771", "O -1.033 -2.264 -1.132", "O -1.755 -2.436 -2.369", "O -3.003 -2.691 0.730", "O -4.523 -0.515 -0.125", "O -3.202 -0.175 -2.496", "H 5.119 1.186 0.827", "H 4.043 0.992 2.966", "H 3.760 -2.162 1.182", "H 1.892 -2.195 -2.004", "H 3.520 -0.438 -2.262", "H -0.272 0.687 -2.590", "H 1.007 3.955 -1.653", "H 3.042 2.791 -2.219", "H 3.044 4.112 1.403", "H 0.279 2.247 3.341", "H -0.599 3.647 1.585", "H -1.876 0.404 0.603", "H 0.716 -1.007 3.246", "H 0.106 -2.538 1.490", "H -2.648 -2.625 1.631", "H -2.249 -1.571 -2.460", "H -3.461 -3.547 0.701", "H -1.714 -2.483 -0.449", "H -4.019 -1.273 0.249", "H -4.349 0.220 0.484", "H -3.689 -0.212 -1.633", "H -2.641 0.614 -2.438"], "saddle 1": ["Si -4.230 -0.628 -0.746", "Si -2.365 -0.225 -2.121", "Si -1.602 1.918 -1.541", "Si -0.727 1.543 0.615", "Si -2.658 1.643 1.952", "Si -3.623 -0.452 1.515", "Si -1.686 -1.737 1.830", "Si 0.115 -0.680 0.546", "Si -0.567 -1.615 -1.504", "O 1.852 0.048 -0.323", "O 1.708 0.889 -1.497", "O 5.389 -0.078 0.531", "O 3.874 -1.478 -0.742", "O 3.468 1.435 1.281", "H -4.766 -1.996 -1.003", "H -5.315 0.334 -1.099", "H -2.751 -0.358 -3.557", "H -2.736 2.889 -1.513", "H -0.605 2.439 -2.514", "H 0.290 2.571 0.981", "H -3.511 2.817 1.614", "H -2.339 1.733 3.407", "H -4.802 -0.746 2.384", "H -1.960 -3.176 1.514", "H -1.408 -1.717 3.305", "H 1.202 -1.211 1.426", "H 0.468 -1.560 -2.582", "H -0.992 -3.038 -1.387", "H 1.668 0.245 -2.226", "H 4.088 -1.478 -1.689", "H 4.738 -0.791 -0.092", "H 5.761 -0.561 1.289", "H 3.017 -0.923 -0.629", "H 4.705 0.599 0.900", "H 3.520 2.353 0.974", "H 2.783 0.991 0.699"], "intermediate 1": ["Si -4.113 -1.253 -0.390", "Si -2.454 -0.665 -1.949", "Si -1.995 1.604 -1.552", "Si -0.897 1.507 0.531", "Si -2.701 1.397 2.034", "Si -3.355 -0.844 1.794", "Si -1.217 -1.789 1.998", "Si 0.284 -0.557 0.493", "Si -0.422 -1.732 -1.422", "O 1.784 0.350 -0.571", "O 1.391 1.047 -1.782", "O 5.304 0.638 0.343", "O 4.008 -0.969 -1.055", "O 3.297 2.061 0.728", "H -4.452 -2.699 -0.528", "H -5.359 -0.488 -0.688", "H -2.931 -0.949 -3.335", "H -3.265 2.384 -1.467", "H -1.181 2.214 -2.638", "H -0.028 2.700 0.748", "H -3.755 2.403 1.717", "H -2.280 1.629 3.446", "H -4.398 -1.258 2.780", "H -1.285 -3.273 1.796", "H -0.829 -1.622 3.439", "H 1.504 -0.853 1.310", "H 0.497 -1.624 -2.597", "H -0.627 -3.186 -1.172", "H 1.448 0.352 -2.462", "H 3.104 -0.547 -0.906", "H 5.965 1.109 -0.195", "H 4.842 -0.101 -0.266", "H 3.956 -1.858 -0.672", "H 4.509 1.312 0.565", "H 3.021 2.104 1.657", "H 2.632 1.455 0.269"], "saddle 2": ["Si -1.998 -3.500 -0.991", "Si -0.218 -2.254 -1.889", "Si 1.444 -2.085 -0.241", "Si 0.396 -0.774 1.405", "Si -1.046 -2.278 2.500", "Si -2.804 -2.482 0.966", "Si -3.101 -0.184 0.610", "Si -0.928 0.797 0.050", "Si -0.914 -0.023 -2.158", "O 1.213 2.513 -0.989", "O 0.864 1.399 0.044", "O 3.066 1.326 -2.283", "O 2.135 4.416 0.386", "O 1.526 2.799 2.431", "H -1.552 -4.896 -0.714", "H -3.095 -3.589 -1.998", "H 0.264 -2.890 -3.150", "H 2.650 -1.399 -0.791", "H 1.884 -3.420 0.257", "H 1.398 -0.231 2.365", "H -0.335 -3.547 2.825", "H -1.562 -1.717 3.782", "H -3.965 -3.249 1.507", "H -3.656 0.352 1.897", "H -4.169 0.077 -0.408", "H -1.409 2.199 0.266", "H 0.031 0.674 -3.079", "H -2.261 0.025 -2.796", "H 1.600 3.315 -0.432", "H 0.717 2.973 2.936", "H 1.936 4.042 1.284", "H 1.987 2.069 -1.508", "H 1.587 5.213 0.300", "H 3.127 0.413 -1.956", "H 3.945 1.709 -2.124", "H 1.245 2.207 1.697"], "the products' complex": ["Si -2.803 -1.752 2.023", "Si -1.396 0.118 2.250", "Si -1.724 1.542 0.410", "Si -1.080 0.280 -1.470", "Si -2.689 -1.408 -1.794", "Si -2.405 -2.891 0.004", "Si -0.145 -3.520 -0.102", "Si 1.067 -1.502 -0.045", "Si 0.841 -0.584 2.110", "O 1.329 3.568 -1.776", "O 0.402 -0.436 -1.154", "O 2.487 1.126 -2.373", "O 2.159 3.240 0.828", "O 3.957 1.358 -0.054", "H -4.225 -1.309 2.067", "H -2.579 -2.682 3.165", "H -1.679 0.809 3.540", "H -0.903 2.774 0.554", "H -3.153 1.935 0.276", "H -0.879 1.118 -2.680", "H -4.047 -0.799 -1.803", "H -2.478 -2.119 -3.085", "H -3.313 -4.069 -0.101", "H 0.119 -4.278 -1.356", "H 0.250 -4.365 1.058", "H 2.486 -1.676 -0.448", "H 1.150 -1.625 3.129", "H 1.757 0.570 2.317", "H 0.363 3.532 -1.836", "H 1.796 0.499 -2.085", "H 1.482 2.813 1.375", "H 2.059 2.009 -2.262", "H 3.491 1.182 -0.910", "H 1.530 3.508 -0.809", "H 2.811 2.524 0.623", "H 3.961 0.508 0.412"], "saddle 3": ["Si -3.672 1.227 -1.914", "Si -2.534 2.710 -0.494", "Si -2.483 1.823 1.673", "Si -1.169 -0.114 1.398", "Si -2.638 -1.632 0.369", "Si -2.666 -0.897 -1.860", "Si -0.377 -0.673 -2.345", "Si 0.513 0.305 -0.397", "Si -0.228 2.574 -0.887", "O 1.979 -2.286 -0.047", "O 0.871 -1.262 0.509", "O 4.171 -1.135 -0.492", "O 2.314 -0.776 2.817", "O 4.697 -0.255 1.766", "H -5.106 1.115 -1.518", "H -3.650 1.752 -3.311", "H -3.151 4.068 -0.561", "H -1.841 2.808 2.593", "H -3.819 1.490 2.247", "H -0.746 -0.615 2.736", "H -2.117 -3.027 0.442", "H -4.004 -1.635 0.969", "H -3.386 -1.825 -2.781", "H -0.156 0.138 -3.576", "H 0.189 -2.033 -2.611", "H 1.967 0.667 -0.490", "H 0.406 3.588 0.017", "H 0.125 3.014 -2.276", "H 1.529 -2.624 -0.843", "H 3.845 -0.462 2.252", "H 2.263 -1.571 3.370", "H 3.236 -1.593 -0.362", "H 1.752 -0.974 2.027", "H 4.041 -0.379 -1.092", "H 4.450 -0.743 0.466", "H 5.393 -0.769 2.206"]}, "run_times": ["search by a learned potential (OrbMol-v2) plus a model of solvation, 3 runs (36 atoms): 527 to 807 s each on 32 vCPUs (AMD EPYC).", "convergence of saddles, with the descents to their ends, by B3LYP-D4 in C-PCM water, in PySCF, 7 runs (36 atoms): 1,364 to 5,145 s each on 16 vCPUs (AMD EPYC, Intel Xeon).", "relaxation of the lowest candidates by B3LYP-D4 in C-PCM water, in PySCF, 6 runs (23 to 36 atoms): 46 to 1,499 s each on 16 vCPUs (AMD EPYC).", "vibrations by B3LYP-D4 in C-PCM water, in PySCF, 16 runs (23 to 36 atoms): 396 to 1,389 s each on 32 vCPUs (AMD EPYC, Intel Xeon).", "def2-TZVPD single points in PySCF, in four functionals in SMD water, and in ωB97M-V also in C-PCM and a vacuum, 11 runs (36 atoms): 1,181 to 1,614 s each on 8 vCPUs (AMD EPYC, Intel Xeon).", "search by a learned potential (OrbMol-v2) plus a model of solvation, 4 runs (13 to 24 atoms): 33 to 167 s each on 16 vCPUs (AMD EPYC, Intel Xeon).", "relaxation of the lowest candidates by B3LYP-D4 in C-PCM water, in PySCF, 3 runs (3 to 13 atoms): 17 to 130 s each on 4 vCPUs (AMD EPYC).", "vibrations by B3LYP-D4 in C-PCM water, in PySCF, 3 runs (3 to 13 atoms): 7 to 184 s each on 4 vCPUs (AMD EPYC, Intel Xeon).", "search by a learned potential (OrbMol-v2) plus a model of solvation, 2 runs (3 to 4 atoms): 10 to 60 s each on 4 vCPUs (AMD EPYC).", "def2-TZVPD single points in PySCF, in four functionals in SMD water, and in ωB97M-V also in C-PCM and a vacuum, 5 runs (3 to 24 atoms): 18 to 682 s each on 4 vCPUs (AMD EPYC, Intel Xeon)."]}